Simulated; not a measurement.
{"formula": "Cs4Mg2PbSn", "space_group": "Amm2", "property": "Bader charges", "method": {"name": "r²SCAN, with Bader's analysis of the density", "program": "our DFT code", "known_error": "In our tests on over 100 crystals, our DFT code's and VASP's mean charges of an element differed by 0.01 e in the median, and by about 0.3 e at most, in perchlorates, where our DFT code's match a calculation with all the electrons."}, "notes": ["A Bader charge is not an oxidation state: in a salt it's usually smaller, and in an alloy it also counts how the atoms share the space.", "Our own script averages the atoms' charges, and gives any maximum of the density on a bond between two like atoms of a non-metal or metalloid to those atoms.", "The values leave out spin–orbit coupling.", "The remaining notes are on the crystal's structure and ground state.", "Without spin–orbit coupling, the gap in r²SCAN of a compound of Pb, Bi or Po can be far wider than the real one, as it is in PbTe and Bi₂Te₃."], "values": {"mean_charges_e": {"Cs": 0.66, "Mg": 1.01, "Pb": -2.29, "Sn": -2.37}, "mean_basin_volumes_Å3": {"Cs": 46.5, "Mg": 22.0, "Pb": 79.5, "Sn": 78.6}}, "structure": {"cell": {"a": 6.953, "b": 12.219, "c": 9.142}, "sites": [["Cs", "4d", 0, 0.1669, 0], ["Cs", "4e", 0.5, 0.1688, 0.2738], ["Mg", "4c", 0.2513, 0, 0.6402], ["Pb", "2a", 0, 0, 0.3969], ["Sn", "2b", 0.5, 0, 0.8794]], "relaxed_in": "r²SCAN", "starting_structure": "a calculated one from the Open Quantum Materials Database"}, "ground_state": {"method": "r²SCAN", "program": "our DFT code", "energy_above_hull_meV_per_atom": 0, "magnetic_order": "none"}, "run_times": {"this_property": ["Our DFT code, r²SCAN single point with Bader charges (8 atoms, 96 k-points): 15 s on 4 vCPUs (AMD EPYC)."]}}